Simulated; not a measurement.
{"formula": "Zr2Cr4Al3C3", "space_group": "C2/c", "property": "Bader charges", "method": {"name": "r²SCAN, with Bader's analysis of the density", "program": "our DFT code", "known_error": "In our tests on over 100 crystals, our DFT code's and VASP's mean charges of an element differed by 0.01 e in the median, and by about 0.3 e at most, in perchlorates, where our DFT code's match a calculation with all the electrons."}, "notes": ["A Bader charge is not an oxidation state: in a salt it's usually smaller, and in an alloy it also counts how the atoms share the space.", "Our own script averages the atoms' charges, and gives any maximum of the density on a bond between two like atoms of a non-metal or metalloid to those atoms.", "Electrons between the atoms, as in an electride, count as an atom's unless the density has a maximum there.", "The remaining notes are on the crystal's structure and ground state.", "r²SCAN puts the magnetic metals Cr, Fe and Co too low in energy beside many of their compounds, so one that has been made can seem unstable, most of all where that element is among its competing phases.", "r²SCAN can give a metal moments that are too large, or that the real one lacks, and can choose the wrong order."], "values": {"mean_charges_e": {"Zr": 1.65, "Cr": 0.64, "Al": -0.26, "C": -1.7}, "mean_basin_volumes_Å3": {"Zr": 13.6, "Cr": 11.1, "Al": 16.3, "C": 10.8}}, "structure": {"cell": {"a": 9.053, "b": 5.232, "c": 13.275, "beta": 103.29}, "sites": [["Zr", "8f", 0.0425, 0.081, 0.887], ["Cr", "8f", 0.1084, 0.4097, 0.0756], ["Cr", "8f", 0.2283, 0.4194, 0.4243], ["Al", "4e", 0, 0.4257, 0.25], ["Al", "8f", 0.2449, 0.1601, 0.2501], ["C", "4c", 0.25, 0.25, 0], ["C", "8f", 0.0863, 0.2588, 0.4998]], "relaxed_in": "r²SCAN", "starting_structure": "a calculated one from the Open Quantum Materials Database"}, "ground_state": {"method": "r²SCAN", "program": "our DFT code", "energy_above_hull_meV_per_atom": 14, "magnetic_order": "antiferromagnetic"}, "run_times": {"this_property": ["Our DFT code, r²SCAN single point with Bader charges (24 atoms, 297 k-points, spin-polarised): 4.0 min on 16 vCPUs (AMD EPYC)."]}}